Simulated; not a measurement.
{"material": "amorphous SiO₂/largely crystalline HfO₂ with an oxide layer of Sr, at 10.9×10¹⁴ cations/cm²", "family": "thinner and thicker dipole layers between amorphous silica and largely crystalline hafnia", "design": {"dopant": "Sr", "codopant": null, "share": 50, "cations": 12}, "added_cations_1e14_per_cm2": {"Sr": 10.88}, "method": "Learned potentials made this structure. NEP89 quenched the two films, and PET-MAD relaxed them, and then, with every mass set to 25 u, melted the middle of the stack at 5000 K, held it at 3200 K for 4.5 ps, cooled it to 1400 K in 9 ps and then to 100 K, and relaxed it. r²SCAN at 500 eV (PAW, Γ point, dipole correction) then relaxed it for up to 12 steps, towards 0.12 eV/Å. Atoms tagged 0 stayed where the potentials put them, and those tagged 2 moved as one body. The undoped stacks' and crystalline oxides' values were calculated beforehand in the DFT code, with the same PAW files. A threshold shift is the vacuum step of a blank, which is the same stack with a layer of HfO₂, less this stack's. The blank's layer has as many cations as this one. What HSE06 adds to the blank is taken from a blank with eight. No cell was tested for whether bonds still join the silica to the hafnia.", "check_against_measurements": "At this dose the method failed its check. With La, Al and Y, mean shifts from the blank were 0.37 V off, where predicting no shift gives 0.29, though the three came out in the measured order. From the stack with no layer, which wasn't the check's zero, they were 0.20 V off. The measured values were interpolated or scaled from other doses, and the other elements and quantities are unchecked at this one. Measured with Sr alone, in other stacks: the most negative of five caps of unknown dose (Kirsch et al., Applied Physics Letters, 2008), whose shifts were 0.25 to 0.6 V in size (Sivasubramani et al., VLSI Symposium 2007).", "limits": "There is no silicon channel, gate metal or fixed charge, and the layer was put at the interface by hand. The potentials have no explicit long-range electrostatics. PET-MAD's energies favour large dipoles more than r²SCAN's do, so it probably exaggerates differences between layers. The slab's free faces can set its gap. The melt's height is fixed by an assumed volume for each oxide, which the added thickness mostly repeats.", "note": "This is one small glass. Its step scatters from glass to glass by 0.6 to 1.2 V, depending on the layer, so only the mean of many is a prediction. A state's shares are as the DFT code divides it among the atoms, and another division would give other shares.", "zero_of_the_shifts": "The blank only adds HfO₂ to HfO₂, which should shift nothing, yet its vacuum step lies 0.41 ± 0.05 V from that of the stack with no layer, for an unknown cause. So the zero of these shifts is unsure by about that much, and those from the blank were mostly more negative than the measured ones.", "threshold_shift_of_all_cells_V": {"mean": -1.608, "standard_error": 0.092, "cells": 128, "mean_from_the_stack_with_no_layer": -1.198}, "r2SCAN": {"vacuum_step_hafnia_less_silica_eV": -0.112, "slab_gap_eV": 3.754, "highest_filled_state_shares": {"Si": 0.0, "O": 0.94, "Hf": 0.04, "Sr": 0.02}, "lowest_empty_state_shares": {"Si": 0.15, "O": 0.64, "Hf": 0.01, "Sr": 0.19}, "threshold_shift_V": -1.613, "largest_force_left_eV_per_angstrom": 0.073, "dopants": {"Sr": {"effective_coordination_number": 5.07, "oxygen_bond_angstrom": 2.515, "share_of_its_oxygens_on_Si": 0.45, "share_of_its_oxygens_on_Hf": 0.48}}, "Si_O_Si_bridges": 43, "oxygens_on_one_Si": 10, "O_O_bonds": 0}, "structure_from_the_learned_potentials": {"cell_angstrom": [10.5, 10.5, 31.0], "elements": "Si Si O O O O Si Si O Si Si Si O O Si O O O O O Si Si Si O Si Si O O Si Si O Si O O O O O Si Si O O O O O O O O O O O Si O Si O O O Si O O O Si O O O O O O O O Si Si O O O O O O O O Hf Hf O Hf Hf O O Hf O O Hf Hf O O O Hf O O O O O O O Hf O O Hf Hf Hf Hf O O Hf Hf O O O Hf Hf O O O O O O Hf O O Hf Hf O O O O Hf O O Hf O O O Hf O Hf O O Sr Sr O Sr O Sr Sr Sr O O Sr O O O O Sr Sr Sr O Sr O Sr O", "tags": "010100010111011111010101011000001110111100011011101101011010000110011010122222112222222112211212121211111112222112212221112122121212211111221111111111111111111111111111", "positions_angstrom": [[0.085, 1.847, 6.57], [1.01, 8.076, 9.541], [5.733, 1.923, 9.232], [2.008, 3.36, 12.258], [9.48, 2.924, 5.938], [9.494, 8.159, 6.51], [8.336, 3.964, 6.565], [8.437, 8.701, 12.573], [6.788, 7.422, 6.28], [3.295, 3.823, 11.428], [6.818, 2.118, 10.422], [0.891, 3.486, 13.515], [6.843, 3.628, 5.991], [3.467, 5.265, 10.669], [4.309, 6.567, 11.16], [4.587, 3.744, 12.447], [3.323, 7.229, 12.256], [6.85, 8.893, 13.145], [8.656, 5.58, 6.461], [7.667, 5.834, 15.208], [0.212, 9.227, 6.861], [10.1, 4.902, 11.309], [4.4, 2.756, 8.837], [10.028, 4.091, 12.739], [8.275, 7.118, 6.942], [8.812, 7.101, 10.006], [1.279, 8.49, 11.101], [4.267, 8.167, 5.498], [3.259, 9.254, 6.249], [3.869, 7.798, 8.617], [1.657, 8.867, 6.137], [5.261, 3.991, 6.252], [6.699, 0.161, 15.125], [8.74, 5.757, 10.931], [8.896, 7.318, 13.325], [4.216, 2.88, 5.627], [4.679, 7.712, 10.042], [6.681, 9.092, 14.801], [6.927, 4.431, 14.815], [3.518, 2.837, 10.184], [1.594, 2.156, 6.021], [10.28, 0.24, 6.374], [2.362, 7.375, 9.045], [5.702, 6.018, 11.8], [9.279, 9.97, 13.009], [8.092, 7.309, 8.562], [8.34, 1.777, 9.898], [0.354, 2.088, 14.117], [6.655, 3.741, 10.713], [3.715, 9.208, 7.819], [6.036, 4.432, 12.021], [8.4, 8.348, 10.964], [5.203, 6.975, 6.177], [7.076, 4.16, 13.21], [8.313, 3.641, 8.146], [7.976, 8.35, 15.547], [8.779, 7.017, 14.915], [0.012, 2.103, 8.171], [10.348, 6.982, 9.501], [4.516, 6.73, 7.617], [3.172, 1.799, 6.298], [5.078, 5.465, 5.552], [3.427, 1.845, 7.909], [0.877, 5.937, 11.667], [10.132, 3.753, 10.122], [3.462, 0.288, 5.741], [4.916, 3.97, 7.864], [5.331, 8.369, 15.329], [6.557, 1.303, 11.76], [9.313, 2.744, 9.039], [1.615, 7.308, 12.259], [0.502, 9.185, 8.479], [7.825, 4.19, 19.922], [4.261, 4.243, 23.689], [1.784, 2.488, 25.446], [4.593, 5.992, 25.5], [9.843, 2.485, 25.501], [1.784, 5.99, 25.447], [8.128, 9.464, 21.885], [9.333, 5.929, 20.138], [3.15, 9.489, 23.974], [7.033, 9.491, 25.445], [5.738, 7.738, 25.075], [0.486, 4.235, 25.076], [4.26, 0.74, 23.69], [1.733, 7.74, 23.488], [0.486, 7.736, 25.075], [0.447, 9.523, 21.43], [3.49, 0.663, 14.104], [0.489, 0.736, 25.076], [8.401, 9.488, 23.973], [1.756, 9.708, 16.463], [5.361, 7.617, 19.854], [9.513, 0.737, 23.689], [3.834, 2.59, 18.993], [6.983, 7.736, 23.488], [0.409, 6.049, 21.607], [1.784, 9.488, 25.446], [10.436, 4.051, 20.268], [7.035, 5.991, 25.448], [9.085, 5.798, 18.175], [2.792, 7.791, 19.664], [6.462, 4.039, 21.362], [3.09, 0.687, 19.693], [5.515, 2.218, 21.228], [1.508, 7.738, 21.302], [1.641, 4.407, 21.335], [3.149, 5.992, 23.974], [5.736, 0.739, 25.076], [4.592, 9.489, 25.5], [7.031, 2.488, 25.445], [4.216, 9.325, 19.905], [9.336, 9.414, 20.122], [9.844, 5.986, 25.498], [1.733, 4.239, 23.49], [5.571, 5.857, 21.482], [8.4, 2.486, 23.975], [8.4, 5.987, 23.973], [4.59, 2.492, 25.502], [2.928, 6.025, 21.74], [2.498, 2.529, 21.786], [8.119, 6.068, 21.839], [9.511, 4.235, 23.69], [2.661, 2.48, 17.418], [3.15, 2.491, 23.973], [6.983, 0.738, 23.489], [0.025, 7.674, 19.816], [5.735, 4.24, 25.077], [9.16, 2.525, 19.955], [6.98, 4.24, 23.491], [7.97, 0.698, 19.864], [1.733, 0.741, 23.489], [9.511, 7.738, 23.686], [6.707, 7.633, 21.413], [7.999, 7.799, 19.873], [5.321, 2.206, 17.751], [6.781, 0.719, 21.468], [0.229, 1.233, 20.189], [4.262, 7.741, 23.687], [9.843, 9.486, 25.5], [1.778, 0.651, 21.349], [8.114, 2.456, 21.863], [4.154, 5.936, 19.781], [2.953, 9.463, 21.788], [5.321, 9.764, 18.314], [3.814, 6.467, 15.427], [6.62, 4.282, 17.773], [1.625, 4.342, 14.67], [3.58, 2.858, 15.138], [9.508, 9.745, 18.177], [4.033, 10.385, 16.37], [7.374, 0.817, 17.454], [10.037, 4.343, 16.508], [1.403, 7.811, 13.721], [10.11, 6.652, 15.649], [0.79, 0.97, 17.758], [2.672, 4.394, 19.605], [9.197, 2.463, 17.982], [5.384, 4.576, 15.246], [5.605, 9.586, 21.35], [4.817, 10.334, 12.442], [8.359, 1.683, 13.538], [0.462, 7.945, 17.45], [5.166, 4.156, 19.661], [1.158, 10.168, 14.128], [4.64, 6.114, 17.782], [6.61, 7.724, 17.793], [7.745, 3.264, 15.561]]}, "structure_after_r2SCAN": {"cell_angstrom": [10.5, 10.5, 31.0], "elements": "Si Si O O O O Si Si O Si Si Si O O Si O O O O O Si Si Si O Si Si O O Si Si O Si O O O O O Si Si O O O O O O O O O O O Si O Si O O O Si O O O Si O O O O O O O O Si Si O O O O O O O O Hf Hf O Hf Hf O O Hf O O Hf Hf O O O Hf O O O O O O O Hf O O Hf Hf Hf Hf O O Hf Hf O O O Hf Hf O O O O O O Hf O O Hf Hf O O O O Hf O O Hf O O O Hf O Hf O O Sr Sr O Sr O Sr Sr Sr O O Sr O O O O Sr Sr Sr O Sr O Sr O", "tags": "010100010111011111010101011000001110111100011011101101011010000110011010122222112222222112211212121211111112222112212221112122121212211111221111111111111111111111111111", "positions_angstrom": [[0.085, 1.847, 6.57], [1.0, 8.064, 9.536], [5.733, 1.923, 9.232], [1.939, 3.393, 12.193], [9.48, 2.924, 5.938], [9.494, 8.159, 6.51], [8.336, 3.964, 6.565], [8.398, 8.781, 12.518], [6.788, 7.422, 6.28], [3.24, 3.842, 11.38], [6.823, 2.174, 10.404], [0.869, 3.57, 13.496], [6.843, 3.628, 5.991], [3.427, 5.28, 10.607], [4.262, 6.574, 11.136], [4.551, 3.75, 12.358], [3.264, 7.19, 12.242], [6.789, 8.886, 13.016], [8.656, 5.58, 6.461], [7.412, 6.003, 14.969], [0.212, 9.227, 6.861], [10.067, 4.925, 11.296], [4.4, 2.756, 8.837], [9.985, 4.132, 12.724], [8.275, 7.118, 6.942], [8.819, 7.121, 9.996], [1.238, 8.493, 11.096], [4.267, 8.167, 5.498], [3.259, 9.254, 6.249], [3.869, 7.798, 8.617], [1.657, 8.867, 6.137], [5.261, 3.991, 6.252], [6.466, 0.186, 14.899], [8.715, 5.785, 10.92], [8.929, 7.45, 13.309], [4.216, 2.88, 5.627], [4.655, 7.732, 10.04], [6.517, 9.094, 14.656], [6.79, 4.532, 14.699], [3.478, 2.843, 10.148], [1.594, 2.156, 6.021], [10.28, 0.24, 6.374], [2.362, 7.375, 9.045], [5.66, 6.036, 11.755], [9.187, 10.093, 12.928], [8.092, 7.309, 8.562], [8.333, 1.783, 9.882], [0.312, 2.213, 14.171], [6.629, 3.805, 10.612], [3.715, 9.208, 7.819], [5.989, 4.449, 11.937], [8.444, 8.399, 10.916], [5.203, 6.975, 6.177], [7.022, 4.169, 13.119], [8.313, 3.641, 8.146], [7.81, 8.431, 15.469], [8.628, 7.087, 14.866], [0.012, 2.103, 8.171], [10.35, 6.96, 9.467], [4.516, 6.73, 7.617], [3.172, 1.799, 6.298], [5.078, 5.465, 5.552], [3.427, 1.845, 7.909], [0.844, 5.954, 11.647], [10.11, 3.772, 10.11], [3.462, 0.288, 5.741], [4.916, 3.97, 7.864], [5.151, 8.381, 15.147], [6.574, 1.431, 11.778], [9.313, 2.744, 9.039], [1.568, 7.315, 12.256], [0.502, 9.185, 8.479], [7.364, 4.058, 19.8], [3.71, 4.126, 23.497], [1.233, 2.371, 25.255], [4.042, 5.876, 25.309], [9.292, 2.368, 25.31], [1.234, 5.873, 25.256], [7.62, 9.347, 21.694], [8.804, 5.819, 19.955], [2.599, 9.373, 23.782], [6.482, 9.374, 25.254], [5.187, 7.622, 24.884], [-0.064, 4.118, 24.885], [3.71, 0.624, 23.498], [1.182, 7.623, 23.296], [-0.065, 7.619, 24.884], [-0.029, 9.424, 21.176], [3.305, 0.774, 14.053], [-0.062, 0.619, 24.885], [7.85, 9.372, 23.782], [1.475, 9.768, 16.315], [4.867, 7.5, 19.66], [8.962, 0.62, 23.497], [3.473, 2.483, 18.874], [6.432, 7.619, 23.297], [-0.107, 5.924, 21.43], [1.233, 9.371, 25.255], [9.981, 3.996, 19.967], [6.484, 5.874, 25.256], [8.375, 5.676, 18.002], [2.276, 7.704, 19.426], [5.953, 3.918, 21.171], [2.644, 0.571, 19.508], [5.018, 2.064, 20.864], [1.01, 7.611, 21.108], [1.143, 4.3, 21.14], [2.599, 5.875, 23.782], [5.185, 0.622, 24.884], [4.041, 9.372, 25.309], [6.48, 2.371, 25.254], [3.741, 9.207, 19.717], [8.854, 9.27, 19.929], [9.293, 5.87, 25.307], [1.182, 4.122, 23.299], [5.066, 5.731, 21.282], [7.849, 2.369, 23.783], [7.85, 5.87, 23.782], [4.039, 2.375, 25.31], [2.405, 5.931, 21.536], [2.042, 2.427, 21.618], [7.604, 5.966, 21.642], [8.96, 4.118, 23.498], [2.237, 2.479, 17.351], [2.6, 2.374, 23.782], [6.432, 0.621, 23.298], [-0.47, 7.516, 19.614], [5.184, 4.123, 24.886], [8.707, 2.422, 19.815], [6.43, 4.124, 23.299], [7.554, 0.568, 19.7], [1.182, 0.624, 23.297], [8.961, 7.621, 23.495], [6.194, 7.525, 21.222], [7.494, 7.708, 19.68], [4.889, 2.093, 17.504], [6.301, 0.587, 21.269], [-0.176, 1.247, 20.071], [3.711, 7.624, 23.496], [9.292, 9.37, 25.309], [1.333, 0.55, 21.168], [7.58, 2.326, 21.682], [3.672, 5.827, 19.556], [2.455, 9.32, 21.595], [4.935, 9.659, 18.187], [3.439, 6.453, 15.109], [6.296, 4.144, 17.603], [1.659, 4.494, 14.555], [3.444, 2.875, 15.281], [9.19, 9.688, 18.033], [3.762, 10.321, 16.227], [7.019, 0.649, 17.328], [9.762, 4.313, 16.569], [1.388, 7.812, 13.729], [9.886, 6.619, 15.679], [0.421, 0.958, 17.627], [2.239, 4.269, 19.461], [8.732, 2.356, 17.853], [5.245, 4.6, 15.125], [5.104, 9.472, 21.173], [4.813, 10.556, 12.527], [8.309, 1.796, 13.546], [0.345, 7.983, 17.377], [4.745, 4.084, 19.416], [1.044, 10.256, 13.98], [4.12, 6.039, 17.568], [6.172, 7.548, 17.577], [7.653, 3.418, 15.472]]}, "run_times": ["melt and quench of 2 cells with the learned potential PET-MAD, 64 runs (168 atoms): 3,206 to 5,577 s each on 4 vCPUs (AMD EPYC, Intel Xeon).", "r²SCAN relaxation, 128 runs (168 atoms): 98 to 1,326 s each on 16 vCPUs (AMD EPYC, Intel Xeon).", "HSE06 single point, 4 runs (168 atoms): 426 to 1,154 s each on 16 vCPUs (AMD EPYC, Intel Xeon)."]}